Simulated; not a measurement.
{"formula": "YAg5Al2", "space_group": "Immm", "property": "orbital make-up of the electronic states", "method": {"name": "r²SCAN, with Löwdin's projections of the states", "program": "our DFT code", "known_error": "In our tests on 61 crystals, our DFT code and VASP agreed within 0.05 eV on a centre and 1 point on a share nine times in ten, but another choice of orbitals often changes a share by 10 to 60% of itself, and typically moves a centre by 0.1 eV, or by 0.3 for an early metal's d and 0.7 for a metal's p."}, "notes": ["Our DFT code projects the states on free atoms' orbitals, made orthogonal by Löwdin's method, and our own script averages over energy, so counts and shares are approximate.", "A shell's centre is the mean energy of the middle 80% of its filled states, over all its element's atoms, and its marks are the means around their 10% and 90% points. Its count includes its share of the bonds, so a formally empty shell has one too.", "Energies are from the Fermi level, and states are counted down to −12 eV, or −17 for Y 4d and Al 3p. A shell may have gaps between its marks, so its centre is a mean and needn't be a level. Weight in a distant band can pull a mark far out, and the centre too.", "Densities of states are of both spins, and are converged to about 5%, except beside narrow peaks and in dips. Those at the Fermi level are averaged over about 0.1 eV, so beside a steep edge they take in its tail.", "The rest of the states lies in shells that aren't named, such as most elements' outer s, or in no orbital, as between the atoms. Most metals' empty p shells aren't projected on, so their neighbours' counts and shares take in part of that weight.", "The d shell of Y is wide enough to take in part of the neighbours' states, so its weight in the filled states and at the Fermi level can be too high."], "structure": {"cell": {"a": 3.645, "b": 7.85, "c": 10.604}, "sites": [["Y", "2a", 0, 0, 0], ["Ag", "2d", 0.5, 0, 0.5], ["Ag", "8l", 0, 0.206, 0.3606], ["Al", "4j", 0.5, 0, 0.2466]], "relaxed_in": "r²SCAN", "starting_structure": "a calculated one from the Alexandria database"}, "values": {"filled_shells": {"Y 4d": {"electrons_per_atom": 2.1, "centre_eV": -1.98, "lower_mark_eV": -5.7, "upper_mark_eV": -0.2}, "Ag 4d": {"electrons_per_atom": 9.8, "centre_eV": -5.23, "lower_mark_eV": -6.3, "upper_mark_eV": -4.0}, "Al 3p": {"electrons_per_atom": 2.6, "centre_eV": -2.97, "lower_mark_eV": -6.4, "upper_mark_eV": -0.5}}, "states_at_the_fermi_level_per_eV_per_atom": 0.38, "mean_states_per_eV_per_atom_in_ranges_from_the_fermi_level": {"−1.5 to 0 eV": 0.41, "−0.3 to 0 eV": 0.39, "0 to 0.3 eV": 0.39, "0 to 1.5 eV": 0.34}, "shares_at_the_fermi_level_percent": {"Al 3p": 34, "Y 4d": 30, "Ag 4d": 10, "the rest": 26}, "states_at_the_fermi_level_per_eV_per_atom_of_its_element": {"Y 4d": 0.93, "Ag 4d": 0.064, "Al 3p": 0.52}}, "ground_state": {"method": "r²SCAN", "program": "our DFT code", "energy_above_hull_meV_per_atom": 105, "magnetic_order": "none"}, "notes_on_the_results": {"notes": ["Within 1.5 eV of the Fermi level the density of states, per eV and atom and averaged over about 0.1 eV, is highest (0.47) at −1.15 eV. Within 1.5 eV of the Fermi level it is lowest (0.27) at +1.15 eV."]}, "run_times": {"this_property": ["Our DFT code, r²SCAN single point with density of states (8 atoms, 11×11×11 k-mesh, 20×20×20 k-mesh for the density of states): 72 s on 16 vCPUs (Intel Xeon)."]}}